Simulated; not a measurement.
{"property": "hyperfine couplings of a paramagnetic defect, as ESR and ENDOR would see them", "host": "monoclinic HfO₂", "formula": "HfO2", "defect": "In on a site of Hf next to Zr on a site of Hf", "symbol": "In_Hf–Zr_Hf", "charge": 0, "spin_S": "1/2", "method": "Every coupling is calculated by DFT, and not measured, in the plane-wave PAW program VASP 6.6.1 (a patched build), with the tensors as in Szász, Hornos, Marsman and Gali (Phys. Rev. B 88, 075202). Each is under its method's name: the screened hybrid HSE06; DD-PBE0, an unscreened hybrid with a share of 1/ε∞ = 0.22 of exact exchange (with ε∞ from r²SCAN in our DFT code); the meta-GGA r²SCAN; or the GGA PBEsol. With less exact exchange a trapped carrier tends to spread further. The cell has 144 sites, on r²SCAN's lattice from our DFT code, with the Γ point alone, a cutoff of 400 eV and the PAW files Hf_sv, In_d, O and Zr_sv_GW. The starting structure and the spin came from an earlier search over sites, shapes and spins, in r²SCAN and HSE06 in our DFT code. HSE06 relaxed it at that spin, aiming at forces under 0.05 eV/Å. Each method was then made self-consistent at that one structure and spin, from HSE06's orbitals. The contact term includes VASP's perturbative term for the core's polarisation at O, which VASP finds with a GGA's potential in every method. It leaves out the frozen core's polarisation at Hf, In and Zr. No quadrupole coupling is given for Hf, as the field gradient there depends too much on the PAW file or on spin–orbit coupling. The calculation is scalar-relativistic, with no spin–orbit coupling, and so has no g shift and no orbital term. It has no vibrations either. Nuclear spins, moments and abundances are from EasySpin's table, after Stone (IAEA INDC(NDS)-0658 and 0650).", "lab_check": "For nuclei other than transition-metal guests' own, the method passed its check against 73 measured couplings of 45 centres: HSE06's median error in a coupling's size was 7%, with 65 within 30%. DD-PBE0's was 7%, r²SCAN's 10% and PBEsol's 19%. HSE06's median error in 16 measured quadrupole couplings' sizes was 8%, and 58 of 71 centres had the point group of their source's model. Signs weren't checked, and many of the measured values were read from abstracts or from others' tables. Another 8 measured centres have no finished calculation.", "known_error": "In tests in HSE06 on a few centres, the largest coupling of the atom with the most spin changed by up to 7% in a cell twice as large (5 centres, in SiC, AlN, Si₃N₄ and HfO₂), by up to 3% with a higher cutoff and finer grids (9 centres), and by under 1% when relaxed further (10). In the first two of those tests, weaker couplings changed by up to 11% and 6%. All of those were at the Γ point. For five more centres in smaller cells of InGaZnO₄, In₂O₃ and ZnO, three of them at a mean-value point, the higher cutoff and finer grids changed none by over 4%. In narrower gaps the spin reaches further, and the errors are larger: for Se⁺ in Si, in PBEsol, 512 sites on a mesh changed the nearest Si's coupling by about 20%, and a weaker one by over a factor of two. Each PAW file was tested on a few small radicals or free ions, against all-electron X2C in PySCF in the same functional, with the coupling's operator by our own code. Each isotope below has VASP's error in a for the worst test with s-like spin, and for the worst with pure p or d spin, whose a comes from polarisation alone, where there was such a test. Those errors are percentages of the all-electron HSE06 value, and a positive one lies on the side away from zero. With p or d spin, much of r²SCAN's and PBEsol's difference from HSE06 in a is this error in the core's treatment, so b and the atoms' spins compare the functionals more fairly. The field gradients weren't tested in that way. Quadrupole couplings of B, Zn, Ga, Ge and In may be somewhat off. Searching 61 defects again, with three times the random moves, found a lower state at 7 of their 183 stable charges (4%).", "definitions": "Couplings are for H = S·A·I, with the state's whole spin S, and include the sign of the isotope's magnetic moment. The isotropic part a is the contact term. The axial part b is half of the dipolar principal value of largest size, so an axial tensor has a + 2b along its axis and a − b across it. At g = 2, 28.0 MHz splits a line by 1 mT. Vzz is the electric field gradient's principal value of largest size, and η is |Vxx − Vyy|/|Vzz|. In the methods other than HSE06, b and Vzz are from the principal values whose axes lie nearest to HSE06's. An atom's spin is the net spin, in electrons, of all the space that is nearer to it than to any other atom, so a vacancy's is shared among its neighbours. The parts by angular momentum are those within its PAW sphere, which misses much of a diffuse orbital and can take in some of a neighbour's. Places are in Å from the defect's middle. They and the axes are in the Cartesian frame of the primitive cell below. A small v is a vacancy.", "notes": ["A small a of Zr is rough, and wasn't used in finding the point group. The couplings were calculated with VASP's fine grid doubled. "], "structure_in_HSE06": {"in_words": "One In lies on a 7-fold site of Hf, with 7 O at 2.09 to 2.49 Å. One Zr lies on a 7-fold site of Hf, with 7 O at 2.02 to 2.27 Å. Those two atoms are 3.94 Å apart.", "atoms_as_element_x_y_z_spin": ["In -1.44 -1.33 0.19 0.00", "Zr 1.44 1.33 -0.19 0.00", "O -0.28 0.31 -0.45 0.02", "O 0.29 2.88 0.52 0.00", "O 0.35 -2.32 0.61 0.03", "O -2.12 -2.76 -1.23 0.00", "O 0.72 2.00 -2.10 0.00", "O 2.13 -0.14 1.23 0.00", "O 3.04 2.47 -1.19 0.00", "O -2.94 -0.10 1.25 0.02", "O -2.55 -2.85 1.45 0.00", "O 2.56 -0.21 -1.41 0.00", "O 2.60 2.39 1.44 0.00", "O -2.62 -0.17 -1.47 0.00", "O -0.66 -0.59 2.44 0.64", "O -1.04 0.16 4.61 0.30"]}, "spin_on_all_atoms_by_element": {"HSE06": {"Hf": -0.03, "In": 0.0, "O": 1.03, "Zr": 0.0}, "DD-PBE0": {"Hf": -0.03, "In": 0.0, "O": 1.03, "Zr": 0.0}, "r²SCAN": {"Hf": -0.03, "In": 0.0, "O": 1.03, "Zr": 0.0}, "PBEsol": {"Hf": -0.03, "In": 0.0, "O": 1.02, "Zr": 0.0}}, "isotopes": {"¹¹⁵In": {"I": "9/2", "γ/2π_MHz/T": 9.386, "Q_barn": 0.77, "natural_abundance_percent": 95.71, "tests_on_radicals": {"with s-like spin": {"all_electron_a_in_HSE06_MHz": 3007, "VASP's_error_percent": {"HSE06": -3, "r²SCAN": 0, "PBEsol": 1}}, "with pure p spin": {"all_electron_a_in_HSE06_MHz": -489, "VASP's_error_percent": {"HSE06": -3, "r²SCAN": 2, "PBEsol": -2}}, "VASP's_error_in_b_in_HSE06_percent": 0}}, "⁹¹Zr": {"I": "5/2", "γ/2π_MHz/T": -3.975, "Q_barn": -0.176, "natural_abundance_percent": 11.22, "tests_on_radicals": {"with pure d spin": {"all_electron_a_in_HSE06_MHz": 241, "VASP's_error_percent": {"HSE06": 16, "r²SCAN": 58}}, "with s-like spin": {"all_electron_a_in_HSE06_MHz": -255, "VASP's_error_percent": {"HSE06": -12, "r²SCAN": -9, "PBEsol": -10}}, "VASP's_error_in_b_in_HSE06_percent": 0}}, "¹⁷O": {"I": "5/2", "γ/2π_MHz/T": -5.774, "Q_barn": -0.0256, "natural_abundance_percent": 0.038, "tests_on_radicals": {"with s-like spin": {"all_electron_a_in_HSE06_MHz": -275, "VASP's_error_percent": {"HSE06": 3, "r²SCAN": 15, "PBEsol": 6}}, "with pure p spin": {"all_electron_a_in_HSE06_MHz": -58.8, "VASP's_error_percent": {"HSE06": 5, "r²SCAN": 69, "PBEsol": 19}}, "VASP's_error_in_b_in_HSE06_percent": 2}}, "¹⁷⁷Hf": {"I": "7/2", "γ/2π_MHz/T": 1.728, "Q_barn": 3.37, "natural_abundance_percent": 18.6, "tests_on_radicals": {"with pure d spin": "none", "with s-like spin": {"all_electron_a_in_HSE06_MHz": 511, "VASP's_error_percent": {"HSE06": 10, "r²SCAN": 10, "PBEsol": 12}}, "VASP's_error_in_b_in_HSE06_percent": -7}}}, "about_the_shells": "No symmetry was imposed on the runs. The approximate point group has those of the crystal's operations that keep the nearby atoms within 0.07 Å (0.2 Å in a flexible network, if its bonds match), and the main spins and their couplings within 15%, in HSE06 or on a mesh if one was run. Spins and tensors are averaged over it, since the supercell and its k-point often have less symmetry than the defect. Where they split like nuclei by more than that, the group found is too low. A shell is the nuclei of one element that lie about as far from the defect's middle and whose principal values match within about 5% of the largest, by symmetry or by chance. Its values are their mean, and its place, neighbours and axis are those of one of them. Only the defect's own atoms, those with the most spin and the most strongly coupled are given, and none that lies nearly as close to the defect's image in the next cell. The values are for one frozen structure, whose spin can be gathered on fewer atoms than ESR finds. A real centre that hops or tunnels between like distortions shows their average, and one on another of the host's sites may differ.", "approximate_point_group": "C1", "shells": [{"nucleus": "¹¹⁵In", "count": 1, "role": "the defect's own", "place_Å": "-1.44 -1.33 0.19", "from_the_nearest_atom_with_the_most_spin_Å": 2.49, "neighbours": "7 O at 2.09 to 2.49 Å", "spin_on_each_atom": {"HSE06": 0.001, "DD-PBE0": 0.001, "r²SCAN": 0.001, "PBEsol": 0.003}, "spin_in_its_sphere_in_HSE06": {"s": -0.005, "p": -0.003, "d": 0.006}, "isotropic_a_MHz": {"HSE06": -128, "DD-PBE0": -124, "r²SCAN": -121, "PBEsol": -73.5}, "axial_b_MHz": {"HSE06": 2.77, "DD-PBE0": 2.75, "r²SCAN": 2.32, "PBEsol": 2.61}, "principal_values_in_HSE06_MHz": [-132, -130, -123], "axis_of_b_in_HSE06": "0.18 0.28 0.94", "quadrupole_coupling_eQVzz/h_MHz": {"HSE06": 165, "DD-PBE0": 164, "r²SCAN": 155, "PBEsol": 150}, "η_in_HSE06": 0.25}, {"nucleus": "⁹¹Zr", "count": 1, "role": "the defect's own", "place_Å": "1.44 1.33 -0.19", "from_the_nearest_atom_with_the_most_spin_Å": 3.87, "neighbours": "7 O at 2.02 to 2.27 Å", "spin_on_each_atom": {"HSE06": -0.001, "DD-PBE0": -0.001, "r²SCAN": -0.001, "PBEsol": -0.001}, "isotropic_a_MHz": {"HSE06": 0.39, "DD-PBE0": 0.34, "r²SCAN": 0.42, "PBEsol": 0.46}, "axial_b_MHz": {"HSE06": -0.08, "DD-PBE0": -0.08, "r²SCAN": -0.07, "PBEsol": -0.06}, "principal_values_in_HSE06_MHz": [0.5, 0.44, 0.23], "axis_of_b_in_HSE06": "-0.53 -0.56 0.64", "quadrupole_coupling_eQVzz/h_MHz": {"HSE06": -27.6, "DD-PBE0": -27.5, "r²SCAN": -27.3, "PBEsol": -27.0}, "η_in_HSE06": 0.32}, {"nucleus": "¹⁷O", "count": 1, "role": "the one with the most spin in HSE06", "place_Å": "-0.66 -0.59 2.44", "neighbours": "2 Hf at 2.07 to 2.11 Å, 1 O at 2.33 Å and 1 In at 2.49 Å", "spin_on_each_atom": {"HSE06": 0.636, "DD-PBE0": 0.622, "r²SCAN": 0.567, "PBEsol": 0.475}, "spin_in_its_sphere_in_HSE06": {"s": 0.011, "p": 0.53}, "isotropic_a_MHz": {"HSE06": -48.4, "DD-PBE0": -45.0, "r²SCAN": -78.5, "PBEsol": -26.6}, "core's_part_of_a_in_HSE06_MHz": 84.6, "axial_b_MHz": {"HSE06": -98.8, "DD-PBE0": -96.9, "r²SCAN": -88.8, "PBEsol": -72.0}, "principal_values_in_HSE06_MHz": [-246, 51.3, 49.6], "axis_of_b_in_HSE06": "0.03 0.06 1.00", "quadrupole_coupling_eQVzz/h_MHz": {"HSE06": -11.8, "DD-PBE0": -11.6, "r²SCAN": -10.4, "PBEsol": -8.38}, "η_in_HSE06": 0.32}, {"nucleus": "¹⁷O", "count": 1, "place_Å": "-1.04 0.16 4.61", "from_the_nearest_atom_with_the_most_spin_Å": 2.33, "neighbours": "3 Hf at 2.09 to 2.15 Å and 1 O at 2.33 Å", "spin_on_each_atom": {"HSE06": 0.296, "DD-PBE0": 0.301, "r²SCAN": 0.306, "PBEsol": 0.299}, "spin_in_its_sphere_in_HSE06": {"s": 0.008, "p": 0.256}, "isotropic_a_MHz": {"HSE06": -46.3, "DD-PBE0": -44.0, "r²SCAN": -58.1, "PBEsol": -28.8}, "core's_part_of_a_in_HSE06_MHz": 41.5, "axial_b_MHz": {"HSE06": -48.7, "DD-PBE0": -49.3, "r²SCAN": -49.6, "PBEsol": -46.4}, "principal_values_in_HSE06_MHz": [-144, 2.77, 1.89], "axis_of_b_in_HSE06": "-0.31 0.50 0.81", "quadrupole_coupling_eQVzz/h_MHz": {"HSE06": -4.52, "DD-PBE0": -4.63, "r²SCAN": -4.7, "PBEsol": -4.43}, "η_in_HSE06": 0.31}, {"nucleus": "¹⁷⁷Hf", "count": 1, "place_Å": "-1.93 0.99 2.85", "from_the_nearest_atom_with_the_most_spin_Å": 2.07, "neighbours": "7 O at 2.07 to 2.18 Å", "spin_on_each_atom": {"HSE06": -0.017, "DD-PBE0": -0.017, "r²SCAN": -0.016, "PBEsol": -0.012}, "spin_in_its_sphere_in_HSE06": {"s": -0.001, "p": -0.001, "d": -0.017}, "isotropic_a_MHz": {"HSE06": -22.2, "DD-PBE0": -21.5, "r²SCAN": -20.9, "PBEsol": -16.8}, "axial_b_MHz": {"HSE06": 0.74, "DD-PBE0": 0.72, "r²SCAN": 0.69, "PBEsol": 0.49}, "principal_values_in_HSE06_MHz": [-23.3, -22.6, -20.7], "axis_of_b_in_HSE06": "0.76 0.64 0.13"}, {"nucleus": "¹⁷O", "count": 1, "place_Å": "0.35 -2.32 0.61", "from_the_nearest_atom_with_the_most_spin_Å": 2.72, "neighbours": "2 Hf at 2.03 to 2.08 Å and 1 In at 2.09 Å", "spin_on_each_atom": {"HSE06": 0.03, "DD-PBE0": 0.03, "r²SCAN": 0.033, "PBEsol": 0.034}, "spin_in_its_sphere_in_HSE06": {"s": 0.001, "p": 0.027}, "isotropic_a_MHz": {"HSE06": -6.54, "DD-PBE0": -6.27, "r²SCAN": -7.33, "PBEsol": -4.82}, "core's_part_of_a_in_HSE06_MHz": 4.39, "axial_b_MHz": {"HSE06": -5.38, "DD-PBE0": -5.44, "r²SCAN": -5.85, "PBEsol": -5.63}, "principal_values_in_HSE06_MHz": [-17.3, -1.17, -1.16], "axis_of_b_in_HSE06": "-0.59 0.70 0.41", "quadrupole_coupling_eQVzz/h_MHz": {"HSE06": -2.58, "DD-PBE0": -2.56, "r²SCAN": -2.38, "PBEsol": -2.43}, "η_in_HSE06": 0.73}, {"nucleus": "¹⁷⁷Hf", "count": 1, "place_Å": "1.12 -1.73 2.45", "from_the_nearest_atom_with_the_most_spin_Å": 2.11, "neighbours": "7 O at 2.05 to 2.24 Å", "spin_on_each_atom": {"HSE06": -0.007, "DD-PBE0": -0.007, "r²SCAN": -0.008, "PBEsol": -0.006}, "spin_in_its_sphere_in_HSE06": {"p": -0.001, "d": -0.008}, "isotropic_a_MHz": {"HSE06": -15.9, "DD-PBE0": -15.4, "r²SCAN": -15.8, "PBEsol": -12.2}, "axial_b_MHz": {"HSE06": -0.65, "DD-PBE0": -0.62, "r²SCAN": -0.56, "PBEsol": -0.4}, "principal_values_in_HSE06_MHz": [-17.2, -15.5, -15.0], "axis_of_b_in_HSE06": "0.79 -0.59 0.14"}, {"nucleus": "¹⁷O", "count": 1, "place_Å": "-2.94 -0.10 1.25", "from_the_nearest_atom_with_the_most_spin_Å": 2.62, "neighbours": "3 Hf at 2.16 to 2.25 Å and 1 In at 2.21 Å", "spin_on_each_atom": {"HSE06": 0.021, "DD-PBE0": 0.021, "r²SCAN": 0.023, "PBEsol": 0.023}, "spin_in_its_sphere_in_HSE06": {"p": 0.019}, "isotropic_a_MHz": {"HSE06": -1.41, "DD-PBE0": -1.22, "r²SCAN": -1.85, "PBEsol": -0.23}, "core's_part_of_a_in_HSE06_MHz": 3.2, "axial_b_MHz": {"HSE06": -3.96, "DD-PBE0": -4.0, "r²SCAN": -4.26, "PBEsol": -3.93}, "principal_values_in_HSE06_MHz": [-9.33, 2.74, 2.36], "axis_of_b_in_HSE06": "0.99 -0.15 0.00", "quadrupole_coupling_eQVzz/h_MHz": {"HSE06": -1.23, "DD-PBE0": -1.25, "r²SCAN": -1.27, "PBEsol": -1.25}, "η_in_HSE06": 0.04}], "agreement_between_methods": {"about": "Each is against HSE06. The overlap is 1 − Σ|s − s′|/Σ(|s| + |s′|) over all atoms, and is 1 where their spins are the same. The counts and the mean are over the shells above that have a principal value of 5 MHz or more in HSE06, and the mean is of the changes' sizes, in the principal value whose axis lies nearest to that of HSE06's largest. DD-PBE0 has nearly HSE06's share of exact exchange in this host, so their agreement is little test.", "DD-PBE0": {"overlap_of_the_atoms'_spins": 0.99, "shells_with_the_same_sign_of_a": "7 of 7", "same_strongest_shell": true, "mean_change_in_the_largest_principal_value_percent": 2}, "r²SCAN": {"overlap_of_the_atoms'_spins": 0.93, "shells_with_the_same_sign_of_a": "7 of 7", "same_strongest_shell": true, "mean_change_in_the_largest_principal_value_percent": 7}, "PBEsol": {"overlap_of_the_atoms'_spins": 0.85, "shells_with_the_same_sign_of_a": "7 of 7", "same_strongest_shell": true, "mean_change_in_the_largest_principal_value_percent": 22}}, "host_crystal": {"space_group": "P2_1/c", "primitive_cell_Å": ["5.1136 0.0000 -0.0068", "0.0000 5.1816 0.0000", "-0.8647 0.0000 5.2237"], "supercell_matrix": [[-1, 2, -1], [1, 2, 1], [2, -1, -1]], "nearest_image_Å": 12.4}, "run_times": ["a rough start in PBEsol or PBEsol+U, an HSE06 relaxation, and the couplings in HSE06 and then in the three other methods, in VASP (144 atoms): 9,907 s on 16 vCPUs (Intel Xeon)."]}